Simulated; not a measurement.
{"material": "amorphous In₆₅Sn₃₅ oxide", "nominal_atomic_percent": {"In": 24.3, "O": 62.62, "Sn": 13.08}, "how_its_cells_were_made": "The learned potential PET-MAD-S 1.6 cooled 6 melts of about 99 atoms (starting temperature 3600 to 4200 K) at 80 to 92 K/ps, with its pressure corrected to DFT's, to 45% of their starting temperature, and then to 300 K in a few ps. VASP, in r²SCAN+rVV10 without spin, then relaxed each glass's atoms and volume at 0 K. Springs kept the hot anions from pairing. So fast a quench leaves more disorder than a real glass has, and the composition may really crystallise or unmix.", "cell": "Number 6 of 6. One cell's values scatter about the glass's.", "atoms_in_the_cell": {"In": 24, "O": 62, "Sn": 13}, "structure": {"method": "A learned potential's quench, last relaxed in r²SCAN+rVV10 by our DFT code.", "cubic_cell_side_angstrom": 10.867, "positions_angstrom": {"In": [[3.42, 10.57, 3.18], [0.15, 10.17, 4.49], [3.32, 10.66, 6.49], [2.55, 5.0, 3.44], [5.57, 2.53, 8.55], [7.9, 7.88, 6.15], [7.69, 0.18, 0.16], [4.9, 7.67, 7.55], [10.41, 7.06, 10.68], [7.29, 4.99, 3.87], [0.17, 10.85, 0.7], [8.92, 2.13, 5.85], [6.69, 10.55, 7.83], [1.95, 7.83, 5.87], [4.81, 7.54, 3.53], [10.19, 4.75, 2.51], [2.14, 3.34, 10.83], [8.62, 7.87, 2.95], [5.33, 2.15, 1.31], [4.35, 2.39, 4.67], [10.51, 5.35, 5.65], [1.08, 2.18, 3.22], [4.98, 9.17, 0.49], [1.59, 2.84, 6.54]], "O": [[1.36, 6.03, 6.71], [8.22, 9.24, 4.51], [10.04, 1.12, 4.3], [1.8, 6.9, 3.95], [2.23, 1.15, 7.57], [4.91, 3.08, 6.71], [8.16, 3.28, 7.53], [3.03, 5.14, 10.37], [5.73, 0.17, 0.84], [9.54, 8.3, 9.29], [6.69, 5.52, 6.18], [4.13, 5.7, 7.83], [1.29, 0.14, 2.57], [1.11, 10.07, 8.99], [0.5, 6.2, 1.45], [10.64, 8.67, 3.12], [2.99, 4.16, 5.34], [2.15, 3.58, 1.97], [1.42, 1.43, 10.61], [7.22, 0.85, 6.1], [7.24, 1.33, 9.16], [8.51, 5.87, 9.92], [1.69, 3.64, 8.62], [2.21, 1.64, 4.91], [10.01, 0.99, 7.42], [0.93, 8.76, 0.47], [0.63, 4.25, 4.04], [9.11, 6.33, 6.92], [1.19, 6.94, 9.3], [6.8, 6.99, 3.72], [3.3, 10.1, 10.48], [0.17, 9.1, 6.33], [9.58, 0.26, 9.91], [3.08, 8.71, 7.59], [4.67, 0.37, 5.04], [4.68, 0.41, 8.16], [9.42, 3.45, 10.19], [3.94, 1.69, 2.71], [10.3, 2.68, 1.96], [3.88, 6.14, 2.24], [8.49, 3.32, 4.11], [8.76, 8.02, 0.9], [6.89, 1.12, 3.33], [6.1, 7.28, 0.6], [5.99, 9.06, 6.34], [6.77, 7.11, 8.32], [3.26, 8.72, 2.1], [10.53, 3.46, 6.47], [7.48, 2.32, 1.01], [5.69, 4.28, 0.91], [5.31, 4.23, 4.12], [9.34, 6.11, 4.05], [4.18, 6.95, 5.47], [9.13, 0.05, 1.7], [5.42, 9.49, 3.23], [6.48, 4.31, 9.29], [4.0, 7.6, 10.03], [2.36, 9.65, 4.85], [8.4, 9.5, 7.36], [4.09, 2.31, 10.19], [6.7, 9.49, 9.83], [8.25, 5.06, 1.83]], "Sn": [[6.57, 10.49, 4.61], [2.92, 0.81, 9.38], [4.74, 4.98, 5.99], [7.74, 5.23, 7.94], [4.62, 5.91, 0.4], [8.68, 1.75, 2.74], [10.2, 9.86, 8.09], [7.68, 4.19, 0.14], [7.66, 7.76, 10.06], [1.39, 7.9, 2.27], [9.19, 2.05, 8.88], [2.25, 8.6, 9.65], [2.25, 5.5, 8.46]]}}, "density": {"method": "The volume that VASP's r²SCAN+rVV10 gave after the learned potential's quench.", "known_error": "It was 4% from the measured density (root mean square) in 45 oxide glasses and dense films.", "g_per_cm3": 6.85}, "thermal_conductivity": {"method": "Calculated by the harmonic theory of Allen and Feldman, in r²SCAN+rVV10 without spin, by our plane-wave PAW DFT code. That relaxed the cell's atoms again at its volume, to 0.003 eV/Å, and found its force constants by perturbation theory, at 500 eV and Γ. They were interpolated to 4×4×4 wavevectors, with the long-ranged forces of the Born charges. A mode's diffusivity sums its couplings to the others by the heat flux, and we gave that sum's delta function a Gaussian's standard deviation of 1 meV, which is four spacings of the lower half of the modes. The modes have Bose–Einstein statistics, and the structure is frozen at every temperature. Anharmonicity, the long free paths of sound waves, any electrons' heat and a film's interfaces are left out.", "known_error": "It usually reads low, and it failed its check on films. For about 55 bulk oxide glasses at room temperature, it gave a median 0.8 of the measured value, and 0.65 to 1.1 for eight in ten. About a quarter of those were measured as diffusivities, which we multiplied by our own heat capacities. For 19 oxide and nitride films the median was 0.8 too, but that range was 0.5 to 1.6, and it predicted the changes between one laboratory's films no better than assuming none. In–Zn and In–Ga–Zn oxides read 0.45 to 0.75, and no oxide of Hf or Zr could be checked. Other temperatures are nearly unchecked, and the cold values can be much lower still, as Si₃N₄'s was at 100 K.", "at_300_k_w_per_m_k": 0.799, "along_x_y_and_z_at_300_k_w_per_m_k": [0.736, 0.878, 0.784], "by_temperature_w_per_m_k": {"100 K": 0.447, "150 K": 0.588, "200 K": 0.686, "250 K": 0.753, "300 K": 0.799, "400 K": 0.856, "500 K": 0.886, "600 K": 0.904}}, "dielectric_response": {"method": "Perturbation theory in r²SCAN+rVV10 by our DFT code, on a shifted 2×2×2 mesh, with the ions' part from the harmonic modes at Γ. One soft mode can dominate that part in a cell.", "known_error": "These weren't themselves checked against measurements. In 356 oxide cells both constants were a median 2% above those of a method in VASP, whose static constant erred by about 25% against measured oxides. That one was 1.6 to 1.8 times too high for five of nine films with much La or Zr, and only 0.4 to 0.6 of the four highest measured constants, those of Nb₂O₅, SrTa₂O₆, LaLuO₃ and a bismuth borate.", "electronic_dielectric_constant": 4.52, "static_dielectric_constant": 16.3, "mean_born_charges_e": {"In": 3.34, "O": -2.13, "Sn": 4.01}}, "run_times": ["r²SCAN+rVV10 relaxation, perturbation theory with a field and Allen–Feldman sums in our DFT code (99 atoms): 693 s on 16 vCPUs (AMD EPYC)."]}